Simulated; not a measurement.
{"formula": "Ca2MnGeO6", "space_group": "P2_1/c", "property": "band gap and magnetic moments under pressure", "method": {"name": "r²SCAN+U (U = 1.7 eV on Mn), from cells of slightly less and more volume with the shape and atoms relaxed, at 0 K", "program": "dft", "known_error": "In our tests of r²SCAN on nine mostly stiff crystals without moments, the gap's dE/d ln V was on average 1.0 eV from the measured one and its dE/dP 7 meV per GPa, though a soft crystal's error per GPa can be many times that, and those tests say nothing of a magnet's slopes."}, "notes": ["The remaining notes are on the crystal's structure and ground state.", "In our tests on oxides, the gap in r²SCAN with a U missed measured ones by 0.5 eV on average, and was about as often too wide as too narrow.", "r²SCAN+U can choose the wrong magnetic order, or give one to a crystal that really has none."], "values": {"gap_slope_with_pressure_meV_per_GPa": 31.5, "gap_slope_with_log_volume_eV": -6.13, "least_direct_gap_slope_with_log_volume_eV": -6.06, "log_moment_slope_with_log_volume": 0.56, "hydrostatic_bulk_modulus_GPa": 194}, "structure": {"cell": {"a": 5.261, "b": 5.289, "c": 9.114, "beta": 125.23}, "sites": [["Ca", "4e", 0.2428, 0.0369, 0.75], ["Mn", "2a", 0, 0, 0], ["Ge", "2d", 0.5, 0, 0.5], ["O", "4e", 0.1775, 0.2125, 0.4638], ["O", "4e", 0.2518, 0.7146, 0.4635], ["O", "4e", 0.3209, 0.0124, 0.251]], "relaxed_in": "r²SCAN+U (U = 1.7 eV on Mn)", "starting_structure": "a calculated one from the Alexandria database"}, "ground_state": {"method": "r²SCAN+U", "program": "dft", "energy_above_hull_meV_per_atom": 50, "band_gap_eV": 1.65, "magnetic_order": "ferromagnetic"}, "notes_on_the_results": {"notes": ["With 2% less and more volume (steps of 0.02 in ln V), and the shape and atoms relaxed, in the same magnetic order, the pressure changes by +4.07 and −3.70 GPa, which is a bulk modulus of 194 GPa. Each 1% of volume changes a by 0.31%, b by 0.36% and c by 0.32%, and the angles too.", "The r²SCAN+U gap changes by +122 meV when squeezed and by −123 meV when stretched, so dE/d ln V is −6.13 eV and dE/dP is 31.5 meV per GPa.", "The least direct gap changes by +121 meV when squeezed and by −121 meV when stretched, so its dE/d ln V is −6.06 eV and its dE/dP is 31.2 meV per GPa.", "The integral of the spin density's size, which is 0.34 μB per atom, changes by −1.04% when squeezed and by +1.21% when stretched, so d ln m/d ln V is 0.56. The net moment doesn't change."]}, "run_times": {"this_property": ["r²SCAN+U relaxation in a fixed cell, 7 runs (20 atoms, 200 k-points, spin-polarised): from 24 s (2 steps) to 44 s (4 steps) on 16 vCPUs (AMD EPYC), summing to 3.9 min.", "r²SCAN+U single point with band energies, 3 runs (20 atoms, 200 k-points, bands at 55 k-points, spin-polarised): 18 to 40 s each on 16 vCPUs (AMD EPYC), summing to 83 s.", "Together these used 85 vCPU-minutes."]}}